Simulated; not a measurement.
{"formula": "Sr2MnO4", "space_group": "I4/mmm", "property": "vacancy", "of": {"defect": "O vacancy", "site": ["O", "4c", 0, 0.5, 0], "charge": 0}, "method": {"name": "r²SCAN+U (U = 1.7 eV on Mn) supercell, relaxed in a fixed cell", "program": "dft", "known_error": ""}, "notes": ["It is in an antiferromagnetic supercell of 84 atoms that repeats every 10.7 Å.", "With a U, the energy of elemental O has a shift that is fitted to measured formation enthalpies.", "In the compound the chemical potential of O is at most its element's, and wherever it is lower, the vacancy costs less by as much.", "Only the neutral defect was calculated, though in a crystal with a gap a charged one may cost less.", "An element's sites are numbered in the order in which the structure lists them.", "The remaining notes are on the crystal's structure and ground state.", "In our tests on oxides, the gap in r²SCAN with a U missed measured ones by 0.5 eV on average, and was about as often too wide as too narrow.", "r²SCAN+U can choose the wrong magnetic order, or give one to a crystal that really has none."], "structure": {"cell": {"a": 3.789, "c": 12.494}, "sites": [["Sr", "4e", 0, 0, 0.3557], ["Mn", "2a", 0, 0, 0], ["O", "4c", 0, 0.5, 0], ["O", "4e", 0, 0, 0.1554]], "relaxed_in": "r²SCAN+U (U = 1.7 eV on Mn)", "starting_structure": "a measured one from the Crystallography Open Database"}, "values": {"formation_energy_with_its_atom_put_in_its_element_eV": 2.38, "element_as": "O₂'s fitted energy", "change_of_net_moment_muB": 0.0}, "ground_state": {"method": "r²SCAN+U", "program": "dft", "energy_above_hull_meV_per_atom": 0, "magnetic_order": "antiferromagnetic"}, "notes_on_the_results": {"notes": ["Of the sites that DFT relaxed, the cheapest is O1.", "Relaxing moves the nearest atoms: 2 Mn by under 0.01 Å.", "The crystal's gap in r²SCAN+U is 1.22 eV, and the vacancy leaves no level deep in it, and no free electrons or holes. Its filled levels lie up to about 0.2 eV above the valence band, so any electrons that it frees lie there or lower.", "Taken as a simple anion's, the vacancy frees two electrons. A U can hold them on single atoms, so relaxations were started with them on chosen atoms, and with none chosen. In the lowest, they go mainly to 2 Mn at 1.9 Å from the empty site. The moment within those atoms' spheres is 3.2 μB, against 2.5 in the crystal. Every start ended in that state. Other placements may be lower.", "A learned potential (PET-OMat) gave DFT its first guesses, and found no other low minimum by pushing the atoms around this vacancy. Also relaxed: O2, 0.86 eV higher (its largest move is Sr's 0.16 Å and its highest filled level lies about 1.4 eV above the valence band)."]}, "run_times": {"this_property": ["The learned potential PET-OMat, relaxations of a supercell with a vacancy (83 atoms, 2 defect positions): 46 s on 16 vCPUs (AMD EPYC).", "r²SCAN+U relaxation in a fixed cell, 7 runs (8 k-points, spin-polarised): from 58 s to 1.8 min (both of those: 83 atoms, 6 steps) on 16 vCPUs (AMD EPYC), summing to 10 min.", "r²SCAN+U single point, 2 runs (14 atoms, spin-polarised): 14 s (48 k-points) and 18 s (96 k-points) on 4 vCPUs (AMD EPYC).", "r²SCAN+U single point (83 atoms, 16 k-points, spin-polarised): 65 s on 16 vCPUs (AMD EPYC).", "Together these used 3.3 vCPU-hours.", "Its runs, timed or not, include those on the perfect crystal, but not any shared ones behind its element's energy."]}}